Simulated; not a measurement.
{"formula": "Ti3O", "space_group": "P-31c", "property": "electric field gradients and quadrupole couplings", "method": {"name": "r²SCAN", "program": "dft", "known_error": "In our tests on 74 crystals, 83 quadrupole couplings of various elements lay typically 10% from the measured ones, and within 25% four times in five, though small ones can be far off."}, "notes": ["The gradients are for atoms at rest. Vzz is the tensor's principal value of largest size. A coupling is the size of eQVzz/h, for the isotope's tabulated quadrupole moment Q (Stone, IAEA, INDC(NDS)-0833, 2021). A site's number counts its element's sites in the structure's order.", "The remaining notes are on the crystal's structure and ground state.", "A real form can lie above another if it is made at high pressure or temperature. DFT can also misrank two forms, as r²SCAN puts rutile above anatase, and hcp Co above bcc."], "caution": "Some of these results are doubtful; see the notes after them.", "values": {"sites": {"Ti": {"Vzz_1e21_V_per_m2": 1.62, "asymmetry": 0.77, "Vzz_axis": "at 75° to its shortest bond (to O)", "isotope": "49Ti", "quadrupole_coupling_size_MHz": 9.7, "highest_NQR_line_MHz": 1.95}, "O1": {"Vzz_1e21_V_per_m2": -0.62, "asymmetry": 0.0, "isotope": "17O", "quadrupole_coupling_size_MHz": 0.381, "highest_NQR_line_MHz": 0.114}, "O2": {"Vzz_1e21_V_per_m2": -0.52, "asymmetry": 0.0, "isotope": "17O", "quadrupole_coupling_size_MHz": 0.322, "highest_NQR_line_MHz": 0.097}}}, "structure": {"cell": {"a": 5.133, "c": 9.468}, "sites": [["Ti", "12i", -0.0067, 0.3272, 0.6174], ["O", "2a", 0, 0, 0.25], ["O", "2c", "1/3", "2/3", 0.25]], "relaxed_in": "r²SCAN", "starting_structure": "a measured one from the Crystallography Open Database"}, "ground_state": {"method": "r²SCAN", "program": "dft", "energy_above_hull_meV_per_atom": 6, "magnetic_order": "none"}, "notes_on_the_results": {"notes": ["At O1 and O2, a coarser mesh of k-points may change the gradient by up to a quarter, or by 0.04 × 10²¹ V/m² where it is small.", "The remaining notes are on the crystal's structure and ground state.", "The crystal lies 6 meV per atom above another structure of this formula, one from our own calculations in space group Cmmm."]}, "run_times": {"this_property": ["r²SCAN single point with electric field gradients, 2 runs (16 atoms): 5 s (600 k-points) and 10 s (1,183 k-points) on 16 vCPUs (AMD EPYC)."]}}